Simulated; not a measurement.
{"formula": "LiYMo3O8", "space_group": "P3m1", "property": "piezoelectric response", "method": {"name": "r²SCAN+U (U = 2.7 eV on Mo), from the Berry phases and stresses of strained cells, the Born charges and the vibrations at Γ, at 0 K, with those charges from Berry phases, and with the electronic permittivity in HSE06, in its magnetic order and averaged over that order's domains", "program": "our DFT code", "known_error": "In our tests of r²SCAN on three crystals like wurtzite, d₃₃ was 2 to 20% from the measured one, and a soft crystal's coefficients, or those whose electrons' and atoms' parts largely cancel, can be much further off; none of those tests was on a magnet."}, "notes": ["Perturbation theory here doesn't take r²SCAN with spin, so the electronic permittivity, on which k² and g rest in part, is HSE06's. In our tests HSE06's electronic permittivity was 5% below the measured one in MnO, and 7 to 25% below PBEsol+U's in four oxides.", "The coefficients are the independent ones of one structural domain, in Voigt's notation, with x along a and y in the plane of a and b. e is for a held strain, and d for a free crystal. Both change sign in the inverted crystal.", "The remaining notes are on the crystal's structure and ground state.", "In r²SCAN+U, our DFT code puts Mo₂O₃, of which our lists have no measured sample, 0.2 eV per Mo below a mixture of Mo and MoO₂, with the metal at its fitted energy. VASP, whose U acts on other orbitals, puts it 0.1 eV above. So the energy of a reaction in which trivalent Mo changes its valence is unsure by a few tenths of an eV per Mo, which can bear on the energy above the hull.", "The gap in r²SCAN+U may be too narrow, but a U on Mo or W can also open a gap in a crystal that is really a metal.", "r²SCAN+U can choose the wrong magnetic order, or give one to a crystal that really has none."], "caution": "Some of these results are doubtful; see the notes after them.", "structure": {"cell": {"a": 6.094, "c": 4.976}, "sites": [["Li", "1a", 0, 0, 0], ["Y", "1b", "1/3", "2/3", 0.0587], ["Mo", "3d", 0.829, 0.171, 0.563], ["O", "1a", 0, 0, 0.3525], ["O", "1c", "2/3", "1/3", 0.7939], ["O", "3d", 0.1529, 0.8471, 0.7958], ["O", "3d", 0.5035, 0.4965, 0.3552]], "relaxed_in": "r²SCAN+U (U = 2.7 eV on Mo)", "starting_structure": "a calculated one from the Materials Project"}, "values": {"largest_longitudinal_e_C_per_m2": 0.23, "largest_longitudinal_d_pC_per_N": 2.8, "largest_shear_d_pC_per_N": 5.9, "size_of_hydrostatic_d_pC_per_N": 0.9, "largest_longitudinal_g_mV_m_per_N": 17.1, "largest_thickness_coupling_k2_percent": 0.3, "largest_shear_thickness_coupling_k2_percent": 0.8, "largest_clamped_film_e31f_C_per_m2": 0.41, "largest_harvesting_figure_GPa": 1.0, "e_C_per_m2": {"e15": -0.3, "e22": 0.08, "e31": 0.07, "e33": 0.22}, "d_pC_per_N": {"d15": -5.4, "d22": 1.2, "d31": -0.4, "d33": 1.7}, "elastic_constants_GPa": {"C11": 195, "C12": 101, "C13": 109, "C33": 181, "C44": 57.3, "C14": -6.0}}, "ground_state": {"method": "r²SCAN+U", "program": "our DFT code", "energy_above_hull_meV_per_atom": 83, "magnetic_order": "antiferromagnetic", "kind_of_order_is_decided_in_this_method": false}, "notes_on_the_results": {"notes": ["The longitudinal e is largest in size along (x, y, z) = (0.00, −0.90, 0.44), at −0.23 C/m². Of that, +0.05 comes from the electrons with the atoms held, and −0.28 from the atoms' shifts, to which the vibration at 552 cm⁻¹ (84% O and 16% Mo, by kinetic energy) gives −0.24.", "A plate's most nearly longitudinal thickness vibration has a coupling k² of up to 0.3%, with the plate's normal along c. Along it, the static permittivity with the cell held is 11.2, and the stiffness against stretching is 181 GPa. A shear thickness vibration's k² is up to 0.8%, with the normal along (x, y, z) = (0.00, 1.00, 0.07). Its motion is along (x, y, z) = (0.00, −0.13, 0.99), with an e of 0.30 C/m² in size and a stiffness at zero field of 55.6 GPa. The static permittivity along that normal is 22.9.", "In a film that its substrate holds in the plane, the transverse coefficient e₃₁,f, which is the charge on its faces for a stretch in the plane, is up to 0.41 C/m² in size, with the film's normal along (x, y, z) = (0.80, 0.00, 0.60). With that normal, e₃₁,f is +0.41 C/m² for a stretch along (x, y, z) = (−0.59, 0.16, 0.79), against +0.12 for one across that. Of the +0.41, −0.03 comes from the electrons with the atoms held, and +0.44 from the atoms' shifts, to which the vibration at 406 cm⁻¹ (84% O and 14% Li, by kinetic energy) gives +0.26. The harvesting figure e₃₁,f²/ε is up to 1.0 GPa, with the normal along (x, y, z) = (0.78, 0.00, 0.63), where the film's relative permittivity is 18.3.", "In size, the largest longitudinal d is 2.8 pC/N, along (x, y, z) = (0.00, −0.90, 0.44). The largest voltage coefficient g of a plate with electrodes on its faces, which is d over the free crystal's permittivity, both along its normal, is 17.1 mV m/N, along c. The largest shear coefficient of any cut is 5.9 pC/N in size, with the field along a, and the shear in a plane that contains the field. The hydrostatic coefficient, which is the polarisation that an equal pressure on all sides gives, is 0.9 pC/N in size. For a field along the polar axis, in whichever sense gives the larger result, the least of the three principal strain coefficients is −0.7 pC/N. That is no further from zero than its error of 0.8 pC/N, so its sign isn't settled.", "For comparison, the crystal was relaxed again and calculated wholly in PBEsol, with a U of 4.38 eV on Mo. Its volume there is 1.1% smaller. Its gap on the k-mesh is then 1.40 eV. That gives a largest longitudinal e of 0.33 C/m² and d of 3.3 pC/N. That relaxation, and any run in PBEsol with phonons or Berry phases, count in this record's times, but not in its values.", "The remaining notes are on the crystal's structure and ground state.", "Started from a learned potential's guess instead, DFT relaxes the crystal into another form, with space group P3m1 and 11.54 Å³ per atom, which is 3 meV per atom lower.", "In its magnetic order, a distortion strains the crystal by up to 0.9% and shifts atoms by up to 0.06 Å, which is averaged out in the structure that is given.", "A U works against bonds between atoms of Mo or W, and favours moments in their place. In this crystal, atoms of Mo or W have moments, and their polyhedra share edges or faces. Not all such neighbours really bond. But if these do, their moments, their couplings and the gap may be false, and a form with shorter bonds may be more stable. An oxide may also seem much more stable than it is: of 36 with such moments, the U lowered the energy above the hull in 28, and by over 100 meV per atom in 11."]}, "run_times": {"this_property": ["Our DFT code, r²SCAN+U finite-difference Γ-point phonons with their ground state (26 atoms, 80 k-points, spin-polarised): 30 min on 16 vCPUs (AMD EPYC).", "Our DFT code, r²SCAN+U single point with Berry-phase polarisation, 92 runs (26 atoms, spin-polarised): from 35 s (168 k-points) to 3.8 min (192 k-points) on 16 vCPUs, summing to 2.3 h.", "Our DFT code, HSE06 single point (26 atoms, 24 k-points, spin-polarised): 8.7 min on 16 vCPUs (AMD EPYC).", "Our DFT code, HSE06 DFPT permittivity and Born charges with their ground state (26 atoms, 24 k-points, further k-points of its own for the field's response, spin-polarised): 14 min on 32 vCPUs (Intel Xeon).", "Our DFT code, PBEsol+U single point, 3 runs (26 atoms, spin-polarised): from 11 s (32 k-points) to 28 s (120 k-points) on 16 vCPUs (AMD EPYC), summing to 50 s.", "Our DFT code, PBEsol+U search for the lowest filling of the orbitals (26 atoms, 8 k-points, spin-polarised, light settings): 88 s on 4 vCPUs (AMD EPYC).", "Our DFT code, PBEsol+U relaxation (26 atoms, 32 k-points, spin-polarised, 8 steps): 32 s on 16 vCPUs (AMD EPYC).", "Our DFT code, PBEsol+U single point with band energies, 2 runs (26 atoms, 120 k-points, spin-polarised): 30 s (bands at 7 k-points) and 70 s (bands at 108 k-points) on 16 vCPUs (AMD EPYC).", "Our DFT code, PBEsol+U DFPT Γ-point phonons, permittivity and Born charges with their ground state (26 atoms, 80 k-points, further k-points of its own for the field's response, spin-polarised): 4.6 min on 16 vCPUs (AMD EPYC).", "Our DFT code, PBEsol+U single point with Berry-phase polarisation, 13 runs (26 atoms, 168 k-points, spin-polarised): 24 to 62 s each on 16 vCPUs, summing to 8.1 min.", "Together these used 59 vCPU-hours."]}}